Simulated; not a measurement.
{"formula": "CuInW2O8", "space_group": "C2/c", "property": "point defect", "of": {"defect": "Cu vacancy"}, "method": {"name": "HSE06 supercell at one k-point, with the atoms held where r²SCAN left them after a search in PBEsol, and corrected for its size", "program": "VASP 6.6.1, with our DFT code for the band gap and the permittivities, and pydefect 0.10.1 for the correction"}, "notes": ["Charges from +1 to −1 were calculated, in a supercell of 96 atoms whose images lie 9.9 Å apart. There, at one mean-value k-point, away from Γ, VASP relaxed six defect structures with PBEsol, and then, with r²SCAN, the best at each charge that the defect held. A relaxation stops, often at its first step in the second functional, once it is predicted to gain under 4 meV more in the first or 8 meV in the second, and that gain is counted. One that runs out of steps may have up to 50 meV left. The size correction (after Kumagai and Oba) uses a static permittivity of 14 to 22 by axis.", "A shallow level's depth isn't the hybrid's own, since the model takes its mass and permittivity from the study in r²SCAN.", "The remaining notes are on the crystal's structure and ground state.", "r²SCAN puts Cu's and Ag's filled d levels too high, so such a compound's gap is typically 0.8 to 1.5 eV too narrow, and can close."], "caution": "Some of these results are doubtful; see the notes after them.", "structure": {"cell": {"a": 9.583, "b": 11.667, "c": 4.97, "beta": 91.46}, "sites": [["Cu", "4e", 0, 0.1554, 0.25], ["In", "4e", 0, 0.6619, 0.25], ["W", "8f", 0.2412, 0.0883, 0.7474], ["O", "8f", 0.1187, 0.1877, 0.5963], ["O", "8f", 0.1292, 0.3178, 0.1024], ["O", "8f", 0.1454, 0.4474, 0.5618], ["O", "8f", 0.1419, 0.0502, 0.0563]], "relaxed_in": "r²SCAN", "starting_structure": "a measured one from the Crystallography Open Database"}, "values": {"host_band_gap_eV": 1.68, "stable_charges": [0, -1], "transition_levels": [{"charges": "0/-1", "above_valence_band_eV": 0.09, "below_conduction_band_eV": 1.59, "kind": "shallow acceptor"}]}, "ground_state": {"method": "r²SCAN", "program": "our DFT code", "energy_above_hull_meV_per_atom": 0, "magnetic_order": "none"}, "notes_on_the_results": {"notes": ["VASP then ran HSE06 on two of the defect's structures and on the perfect cell, with the atoms held. Those are the states that were stable in r²SCAN or might become so, and the hybrid hasn't tested any other charge. The valence-band top is the perfect cell's highest level, moved by r²SCAN's step from its k-point to the true top, and the gap of 1.7 eV is HSE06's by our DFT code. These values leave out spin–orbit coupling, which hardly changes the ground state's gap.", "As the Fermi level rises through the gap, the defect's charge goes from 0 to −1. (0/−1) is shallow: no deeper state of its hole was found, and a hydrogen-like model with a calculated band mass of 2.1 free-electron masses binds it by roughly 0.09 eV. No positive state was found to be stable in the gap.", "Counting from the valence-band top, the study from r²SCAN's energies, in the same gap, has (0/−1) shallow, about 0.09 eV from the valence-band top by a hydrogen-like model.", "At a charge of −1, its 6 nearest O (at first 2.07 to 2.39 Å away) move about 0.1 Å outwards.", "In HSE06 some of the charge is in a band at a charge of 0, so that state is left out.", "These further numbers aren't settled. A state at a charge of 0 isn't counted, since some of the charge is in a band. If it is counted, then by HSE06's own states, at 0 and −1, (0/−1) lies 0.34 eV above the valence-band top. The energy of so spread a hole depends on the cell. At its one k-point, the perfect crystal's highest filled level lies 0.05 eV below the valence-band top, and the hole gains up to 0.12 eV by exchange with itself."], "on_the_method": {"known_error": "This sort of defect wasn't checked systematically, but donors' levels deeper than 0.1 eV were 0.3 eV from measured ones on average, and anion vacancies' 0.5 eV."}}, "run_times": {"this_property": ["Our DFT code, r²SCAN single point (24 atoms, 36 k-points): 14 s on 4 vCPUs (AMD EPYC).", "Our DFT code, HSE06 single point with band energies (24 atoms, 54 k-points, bands at 4 k-points): 4.3 min on 16 vCPUs (AMD EPYC).", "Our DFT code, r²SCAN single point with band energies (24 atoms, 90 k-points, bands at 4 k-points): 10 s on 16 vCPUs (AMD EPYC).", "Our DFT code, r²SCAN DFPT Γ-point phonons, permittivity and Born charges with their ground state (24 atoms, 80 k-points, further k-points of its own for the field's response): 4.9 min on 16 vCPUs (AMD EPYC).", "pydefect, finite-size charge corrections, 6 runs: 2 to 3 s each on 4 vCPUs, summing to 14 s.", "Its runs, timed or not, include those on the perfect crystal, and the semilocal search for the defect's structures."]}}